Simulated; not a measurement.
{"formula": "TaFe4Ni", "space_group": "F-43m", "property": "orbital make-up of the electronic states", "method": {"name": "r²SCAN, with Löwdin's projections of the states", "program": "our DFT code", "known_error": "In our tests on 61 crystals, our DFT code and VASP agreed within 0.05 eV on a centre and 1 point on a share nine times in ten, but another choice of orbitals often changes a share by 10 to 60% of itself, and typically moves a centre by 0.1 eV, or by 0.3 for an early metal's d and 0.7 for a metal's p."}, "notes": ["Our DFT code projects the states on free atoms' orbitals, made orthogonal by Löwdin's method, and our own script averages over energy, so counts and shares are approximate.", "A shell's centre is the mean energy of the middle 80% of its filled states, over all its element's atoms, and its marks are the means around their 10% and 90% points. Its count includes its share of the bonds, so a formally empty shell has one too.", "Energies are from the Fermi level, and states are counted down to −12 eV, or −17 for Ta 5d. A shell may have gaps between its marks, so its centre is a mean and needn't be a level. Weight in a distant band can pull a mark far out, and the centre too.", "Densities of states are of both spins, and are converged to about 5%, except beside narrow peaks and in dips. Those at the Fermi level are averaged over about 0.1 eV, so beside a steep edge they take in its tail.", "The rest of the states lies in shells that aren't named, such as most elements' outer s, or in no orbital, as between the atoms. Most metals' empty p shells aren't projected on, so their neighbours' counts and shares take in part of that weight.", "These states are calculated without spin–orbit coupling, which would split Ta 5d.", "The remaining notes are on the crystal's structure and ground state.", "r²SCAN puts the magnetic metals Cr, Fe and Co too low in energy beside many of their compounds, so one that has been made can seem unstable, most of all where that element is among its competing phases.", "r²SCAN can give a metal moments that are too large, or that the real one lacks, and can choose the wrong order."], "values": {"filled_shells": {"Ta 5d": {"electrons_per_atom": 4.1, "centre_eV": -2.84, "lower_mark_eV": -5.0, "upper_mark_eV": -0.8}, "Fe 3d": {"electrons_per_atom": 6.8, "centre_eV": -2.68, "lower_mark_eV": -4.7, "upper_mark_eV": -0.9}, "Ni 3d": {"electrons_per_atom": 8.8, "centre_eV": -2.18, "lower_mark_eV": -3.7, "upper_mark_eV": -0.8}}, "states_at_the_fermi_level_per_eV_per_atom": 0.46, "mean_states_per_eV_per_atom_in_ranges_from_the_fermi_level": {"−1.5 to 0 eV": 0.93, "−0.3 to 0 eV": 0.41, "0 to 0.3 eV": 1.06, "0 to 1.5 eV": 0.76}, "shares_at_the_fermi_level_percent": {"Fe 3d": 58, "Ta 5d": 18, "Ni 3d": 10, "the rest": 14}, "states_at_the_fermi_level_per_eV_per_atom_of_its_element": {"Ta 5d": 0.5, "Fe 3d": 0.4, "Ni 3d": 0.27}}, "structure": {"cell": {"a": 6.695}, "sites": [["Ta", "4a", 0, 0, 0], ["Fe", "16e", 0.6255, 0.6255, 0.6255], ["Ni", "4c", 0.25, 0.25, 0.25]], "relaxed_in": "r²SCAN", "starting_structure": "a calculated one from the Alexandria database"}, "ground_state": {"method": "r²SCAN", "program": "our DFT code", "energy_above_hull_meV_per_atom": 130, "magnetic_order": "ferrimagnetic"}, "notes_on_the_results": {"notes": ["Within 1.5 eV of the Fermi level the density of states, per eV and atom and averaged over about 0.1 eV, is highest (2.02) at the lower end of that range. Within 1.5 eV of the Fermi level it is lowest (0.36) at −0.10 eV."]}, "run_times": {"this_property": ["Our DFT code, r²SCAN single point with density of states (6 atoms, 9×9×9 k-mesh, 17×17×17 k-mesh for the density of states, spin-polarised): 79 s on 4 vCPUs (AMD EPYC)."]}}